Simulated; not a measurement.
{"formula": "BaNb2O3(AsO4)2", "space_group": "R-3m", "property": "infrared spectrum", "method": {"name": "r²SCAN, from the harmonic vibrations at Γ and the Born charges", "program": "dft", "known_error": "In our tests of r²SCAN on 200 measured infrared and Raman lines of 41 crystals, half of the frequencies were within 1.6% and nine in ten within 7%, soft ones worst, but no intensity was compared with a measurement."}, "notes": ["By symmetry, the optical modes are 5A1g + 6Eg, seen in Raman spectra alone; 7A2u + 9Eu, seen in infrared spectra alone; and 2A1u + A2g, seen in neither.", "Only a few kinds of bond are examined in naming a mode's motion, so it may also stretch others.", "The lines are at their harmonic, transverse frequencies, and a negative one is imaginary. Stability away from Γ wasn't calculated. Intensities are areas, averaged over directions and for a mole of the formula as it's written. A relative one has the largest as 100, and is null where symmetry forbids the line. Brackets give the direction of the field that is absorbed. Only the main shares of the kinetic energy are given.", "The remaining notes are on the crystal's structure and ground state.", "The gap in r²SCAN is typically 20 to 30% too narrow, by our tests."], "caution": "Some of these results are doubtful; see the notes after them.", "structure": {"cell": {"a": 5.463, "c": 28.889}, "sites": [["Ba", "3a", 0, 0, 0], ["Nb", "6c", 0, 0, 0.1304], ["As", "6c", 0, 0, 0.3977], ["O", "6c", 0, 0, 0.3406], ["O", "9d", 0.5, 0, 0.5], ["O", "18h", 0.1652, 0.8348, 0.0844]], "relaxed_in": "r²SCAN", "starting_structure": "a calculated one, made by putting other elements into a structure from the Materials Project or the Crystallography Open Database and relaxing it with the learned potential PET-OMat"}, "values": {"infrared_active_lines": 16, "strongest_line_cm-1": null, "as_calculated_for_the_unstable_structure": {"strongest_line_cm-1": 535, "its_intensity_km_per_mol": 7614, "total_intensity_km_per_mol": 27818, "highest_polar_longitudinal_frequency_cm-1": 1044, "lines": [{"frequency_cm-1": -79, "symmetry": "A1u", "relative_intensity": null, "raman_active": false, "kinetic_energy": "O 100%"}, {"frequency_cm-1": -64, "symmetry": "Eu (⊥ c)", "relative_intensity": 5, "raman_active": false, "kinetic_energy": "O 83%, Ba 15%"}, {"frequency_cm-1": 63, "symmetry": "Eu (⊥ c)", "relative_intensity": 6, "raman_active": false, "kinetic_energy": "Ba 58%, Nb 19%, O 18%"}, {"frequency_cm-1": 97, "symmetry": "A2g", "relative_intensity": null, "raman_active": false, "kinetic_energy": "O 100%", "motion": "turns AsO₄ groups"}, {"frequency_cm-1": 119, "symmetry": "A2u (∥ c)", "relative_intensity": 5, "raman_active": false, "kinetic_energy": "Ba 74%"}, {"frequency_cm-1": 119, "symmetry": "Eg", "relative_intensity": null, "raman_active": true, "kinetic_energy": "O 62%, As 33%", "motion": "shifts AsO₄ groups"}, {"frequency_cm-1": 123, "symmetry": "Eu (⊥ c)", "relative_intensity": 84, "raman_active": false, "kinetic_energy": "O 45%, Nb 44%"}, {"frequency_cm-1": 151, "symmetry": "A1u", "relative_intensity": null, "raman_active": false, "kinetic_energy": "O 100%"}, {"frequency_cm-1": 167, "symmetry": "Eu (⊥ c)", "relative_intensity": 16, "raman_active": false, "kinetic_energy": "O 97%"}, {"frequency_cm-1": 167, "symmetry": "A1g", "relative_intensity": null, "raman_active": true, "kinetic_energy": "As 62%, O 30%", "motion": "shifts AsO₄ groups"}, {"frequency_cm-1": 189, "symmetry": "Eg", "relative_intensity": null, "raman_active": true, "kinetic_energy": "O 87%", "motion": "turns AsO₄ groups"}, {"frequency_cm-1": 252, "symmetry": "Eu (⊥ c)", "relative_intensity": 5, "raman_active": false, "kinetic_energy": "O 95%"}, {"frequency_cm-1": 253, "symmetry": "A2u (∥ c)", "relative_intensity": 4, "raman_active": false, "kinetic_energy": "Nb 50%, As 25%, O 22%"}, {"frequency_cm-1": 318, "symmetry": "A2u (∥ c)", "relative_intensity": 20, "raman_active": false, "kinetic_energy": "O 72%, As 15%", "motion": "bends AsO₄ groups"}, {"frequency_cm-1": 320, "symmetry": "Eg", "relative_intensity": null, "raman_active": true, "kinetic_energy": "O 86%", "motion": "bends AsO₄ groups"}, {"frequency_cm-1": 325, "symmetry": "Eg", "relative_intensity": null, "raman_active": true, "kinetic_energy": "Nb 64%, O 33%"}, {"frequency_cm-1": 355, "symmetry": "A1g", "relative_intensity": null, "raman_active": true, "kinetic_energy": "Nb 69%, O 17%"}, {"frequency_cm-1": 364, "symmetry": "Eu (⊥ c)", "relative_intensity": 2, "raman_active": false, "kinetic_energy": "O 97%"}, {"frequency_cm-1": 392, "symmetry": "Eu (⊥ c)", "relative_intensity": 4, "raman_active": false, "kinetic_energy": "O 51%, As 44%", "motion": "bends AsO₄ groups"}, {"frequency_cm-1": 407, "symmetry": "Eg", "relative_intensity": null, "raman_active": true, "kinetic_energy": "O 46%, As 36%, Nb 18%", "motion": "bends AsO₄ groups"}, {"frequency_cm-1": 409, "symmetry": "A2u (∥ c)", "relative_intensity": 0, "raman_active": false, "kinetic_energy": "O 89%"}, {"frequency_cm-1": 448, "symmetry": "A1g", "relative_intensity": null, "raman_active": true, "kinetic_energy": "O 76%, Nb 22%", "motion": "bends AsO₄ groups"}, {"frequency_cm-1": 535, "symmetry": "Eu (⊥ c)", "relative_intensity": 100, "raman_active": false, "kinetic_energy": "O 100%", "motion": "stretches Nb–O"}, {"frequency_cm-1": 767, "symmetry": "Eu (⊥ c)", "relative_intensity": 63, "raman_active": false, "kinetic_energy": "O 86%", "motion": "stretches As–O antisymmetrically"}, {"frequency_cm-1": 771, "symmetry": "Eg", "relative_intensity": null, "raman_active": true, "kinetic_energy": "O 86%", "motion": "stretches As–O antisymmetrically"}, {"frequency_cm-1": 845, "symmetry": "A2u (∥ c)", "relative_intensity": 47, "raman_active": false, "kinetic_energy": "O 86%", "motion": "stretches As–O antisymmetrically"}, {"frequency_cm-1": 899, "symmetry": "A1g", "relative_intensity": null, "raman_active": true, "kinetic_energy": "O 86%", "motion": "stretches As–O"}, {"frequency_cm-1": 910, "symmetry": "A2u (∥ c)", "relative_intensity": 1, "raman_active": false, "kinetic_energy": "O 93%", "motion": "stretches As–O"}, {"frequency_cm-1": 973, "symmetry": "A1g", "relative_intensity": null, "raman_active": true, "kinetic_energy": "O 91%", "motion": "stretches As–O"}, {"frequency_cm-1": 1034, "symmetry": "A2u (∥ c)", "relative_intensity": 1, "raman_active": false, "kinetic_energy": "O 96%", "motion": "stretches Nb–O"}]}}, "ground_state": {"method": "r²SCAN", "program": "dft", "energy_above_hull_meV_per_atom": 9, "magnetic_order": "none"}, "notes_on_the_results": {"notes": ["The second strongest line, at 123 cm⁻¹, is 84% as strong as the strongest, so a small error could make them change places. No line or strength counts as a value, since the structure is unstable.", "The Born charges, as means over directions and each element's atoms, are 2.81 for Ba, 8.24 for Nb, 4.29 for As and −2.53 for O. A line's dipole needn't follow from the mean Born charges, since their principal values run from −7.73 to −0.90 for O.", "An imaginary frequency means that in r²SCAN the crystal would distort along that vibration. Moving the atoms along the vibration at 79i cm⁻¹ would lower the space group to R32."]}, "run_times": {"this_property": ["r²SCAN DFPT Γ-point phonons, permittivity and Born charges with their ground state (16 atoms, 64 k-points, further k-points of its own for the field's response): 71 s on 16 vCPUs (Intel Xeon)."]}}